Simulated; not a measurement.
{"film": "RuAl", "face": "RuAl(110)", "precursor": "RuF5", "co_reactants": ["Al(CH3)3"], "about": "A calculated cycle of thermal atomic layer deposition (ALD), in growth on one face of the film itself, so it says nothing of nucleation on another material. Its values are calculated, and use a measurement only where they say so. The precursor and the process may never have been tried, and volatility wasn't calculated. * marks an adsorbed species, (g) a gas and (s) a solid. Formulas show which atoms are joined, and no multiple bonds.", "caveat": "In rev-vdW-DF2's tests of this slab with Cl, CO and an adatom, a finer k-mesh than the energies' moved an energy of adsorption by up to 0.007 eV (0.4%), a wider cell (where the site was the same) by 0.01 eV (0.6%), and more held layers by 0.05 eV (2.7%), where the percentages are of those energies' mean size. The clean slab has no moment in rev-vdW-DF2, but r²SCAN+rVV10 has a magnetic state that is 1 meV an atom lower, which isn't used.", "series": ["Thermal ALD on RuAl(110) with Al(CH3)3, in which the metal's precursor changes", "Thermal ALD on RuAl(110) from RuF5, in which the co-reactant changes", "Thermal ALD from RuF5 and Al(CH3)3, in which the film or its face changes"], "conditions": "RuF5 at 10 Pa for 2 s, then Al(CH3)3 at 100 Pa for 10 s, each followed by 5 s in vacuum. Single RuF5 units are in equilibrium with larger molecules, which are taken to land as such units with no barrier. Single Al(CH3)3 units are in equilibrium with larger molecules, which are taken to land as such units with no barrier.", "method": {"slab": "The slab was cut from the crystal at rev-vdW-DF2's lattice (a = 2.993 Å), and is 6.3 Å thick, with its lowest 50% of atoms held and Al and Ru outermost. In rev-vdW-DF2 its surface energy is 42% above that of the lowest face that was tried, (100), at chemical potentials midway between those of the film's equilibria with its two neighbouring solids.", "dft": "Plane-wave PAW DFT in our DFT code. Each adsorbed fragment and each step was calculated alone on a slab about 11 to 14 Å wide. Learned potentials proposed poses and paths, and rev-vdW-DF2 gave the structures and the adsorbates' harmonic vibrations. r²SCAN+rVV10, optB88-vdW and RPBE are single points on those. optB88-vdW is close kin to rev-vdW-DF2, so their agreement shows little. RPBE has no dispersion, and can leave a molecule unbound on those structures, which acts as a false barrier to its landing, so its kinetics means little for bulky precursors. r²SCAN+rVV10 would make this slab a magnet, so for states with a moment it ran without spin, and rev-vdW-DF2's change with spin was added. ", "network": "The steps were listed by rule: the loss of each ligand, the scissions of small fragments, chosen transfers of H and of ligands, and the ways to volatile products. A step outside that list may be faster. A metal complex or silane that any of our cycles doses is taken only in the pose in which it lands, even where a step makes it on the face. Some have a form that is lower by 0.2 to about 2 eV, so such a step can be far too slow. No step here joins C* to C2*, which can matter. The co-reactant by itself runs on all this cycle's steps, which depend on the precursor's ligands, so its own deposit, and whether growth counts as self-limited, can differ greatly between cycles on one face.", "rates": "Harmonic transition-state theory, on the adsorbates' own modes less a saddle's lowest, with those under 50 cm⁻¹ raised to that, and ideal gases with their full entropy. There's no tunnelling, and equivalent paths count once. Diffusion and a molecule's landing in its adsorbed state are assumed to have no barrier. An atom joins or leaves a solid, with no barrier, as a bare adatom. On a flat face a lone one usually lies well above the solid, so the last ligand may leave more easily at a real step or island. A metal atom can also do so with one of the face's O, as at a kink, and in a further run with one halogen. Either can give etching, which may or may not be real. Where DFT's layers of a compound film's own elements, or of Al or Zn, gather into islands, atoms also pass straight between those and the solids, which can speed etching as well as growth, though a step's values are a lone adatom's. Other atoms first have to leave theirs.", "simulation": "Our own mean-field rate equations, with 15 sites a nm² and nothing fitted to measurements, ran from the clean face for up to 100 cycles. Residues can go on building up for thousands, so even a growth that isn't marked as still changing may later fall, or stop. By-products never return, one with a metal, Si or B but no C or H leaves no faster than its vapour pressure in that functional allows (where it isn't also a reactant, and the calculated solids and 100 Pa of O2 can make it up; RPBE's is often many powers of ten above the others', and can give false etching), and the face keeps its structure. In a cycle, residues stay on top and block the face, and a solid that their chemical potentials favour is only noted. The precursor was also run by itself, on the steps that all its cycles on this face share, and once more with its metal's carbides, nitrides, oxides and phosphides free to grow and one atomic layer of the film within reach. Any carbon of its own can also become graphite, with no barrier, in a third such run, and in no other. In those three its own O, and its N except on a nitride, are crowded as its other fragments are. No other solid has a surface of its own, so the model can miss the growth of an oxide that ends a real window. The cycles ended sooner only where they repeated exactly, or were very slow to integrate. Any others are marked as still changing if their deposit varied by over 5% plus 0.005 atoms a nm² in the last 30, unless they swing. A swing's mean can depend on the time steps. The metal and each calculated compound of the film's two elements can grow, with no barrier to nucleation or to mixing, though a bare metal atom reaches a compound only through its pure solid, and one atomic layer of the earlier film can react in each cycle, or in the whole of a reactant's run by itself. Many windows rest on that depth. Bare foreign adatoms that are under 1e-20 a site name no solid, unless the face also holds islands of them, or bare carbon chains. A gas whose solids weren't calculated is assumed to have another halide's vapour pressure: RuF3 takes RhF3's and RuF4 takes RhF4's. In rev-vdW-DF2 at 300 °C, 37 pairs of one metal's like chlorides, bromides and iodides, of which at least one was under 100 Pa, differed by a mean 0.8 powers of ten (6% of the free energy of vaporisation), and Mo's and Rh's fluorides by up to 4.", "crowding": "A fragment's binding weakens as in DFT's layers of it, or of one with the same two or more atoms other than H, and steeply beyond the densest, which a small cell can make too sharp for a large ligand. Any other, and NH3, is raised by the layer's spreading pressure times its van der Waals footprint, and if it's volatile by at most its binding. Any attraction in DFT's layers is left out, unless single atoms gather into islands. A gas with a calculated vapour pressure counts as volatile above 1e-4 Pa, a sharp switch that can itself start or stop the growth. Only this cycle's own layers lend their curves, so another cycle on this face may crowd the same fragment differently. A molecule that may lie on top of the layer takes almost no room, so one that evaporates slowly can pile up past a layer. A metal complex's saddle is raised as its reactants are, and any other by the mean of its two sides. There are no hydrogen bonds between unlike species, so NH3 and H2O are hindered too much. In 5678 of our rev-vdW-DF2 calculations of a fragment or a saddle in a layer of another, made after this rule was chosen, the mean rise was 0.52 eV, and 0.80 eV by this rule, whose mean error was 0.50 eV (77% of the rises' mean size). 40% of those layers were of O, CO, Cl or F, and 75% on pure metals. A full layer can jam, since a step's products need their whole size in it, which can give a false lack of growth. Growth can be very sensitive to those sizes: making one residue 7% smaller cut one cycle's a hundredfold, and giving fragments that differ only in H their own sizes, in place of one, moved some onsets by over 200 K, in several functionals alike. The model also assumes that H crowds only H, that bare metal atoms crowd only each other, that a co-reactant's own O, N, halogen, Si, B, Al or Zn species crowd only each other (but for O beside a halide or oxide precursor), and that all the rest crowd each other. In DFT's layers those groups do crowd each other. The assumption stands in for a real layer's defects and for reactions on top of it, so the groups' amounts can add up to more than a real face holds. One further run has a single group."}, "checks_against_measurements": ["This model missed our pass mark against published processes (70% of each outcome right, and temperatures within 50 K, better than guessing their median and 75% in order). So did an earlier version, whose cases guided its changes. It ran at its own doses, on flat faces, and is fitted to no case, but wasn't built blind to any. Growth counted, self-limited or not, at any temperature that the paper tried, unless one foreign solid stayed favoured. The figures are rev-vdW-DF2's. Its new cases are too few for a pass. Of 6 processes that grew the metal, it grew it in 3, but all of those are just old cases with one more dose. In 6 that grew an oxide or a nitride, it grew no metal, but nothing else either. For 7 precursors, its temperatures of decomposition were a mean 219 K from the published ones (42% of the absolute temperature; +162 K with its sign), or 120 K (23%; +40 K) if their carbon can become graphite, against 85 K for guessing their median. Many of the published ones are only upper bounds, and one is disputed. On the old cases, which are no test of the changes, it grew the metal in 19 of the 24 that did (RPBE in 4, and rev-vdW-DF2 in 2 if every adsorbate crowds every other), and wrongly in 3 of the 11 that didn't. It was off by 78 K (16%; +58 K) in 18 lowest reported temperatures of growth, against 47 K for guessing, and by 267 K (50%; +255 K) in 8 of decomposition, or 126 K (24%; +37 K) with graphite, against 86 K. Temperatures outside 50 to 650 °C count as those ends, and without graphite 9 of the 15 precursors didn't decompose below 650 °C. Most of the processes that grew the metal burn the ligands of Ru, Rh or Ir, and none confirms the model's growth from a chloride, or of a silicide or an aluminide.", "The model also missed our pass mark on published processes for Co, Cu, Ni, Pt, W and four nitrides, with no silicide or aluminide among them. They were listed beforehand, but the model was then changed after runs on closely related cycles, and a few weren't calculated. In rev-vdW-DF2 it grew the metal in 13 of 15 that did (7 if every adsorbate crowds every other, and 4 in RPBE), though two of those were only a Cu precursor's own decomposition. The count stayed at 13 until more of nitrogen's steps were added, which made it 14, but that came after these results had been seen, so the gain is no test. It grew the metal in just 2 of 12 more that had been set aside as poorer tests. It grew a conducting nitride in 2 of 10 that did, and only from 450 °C. Of 28 that gave an oxide, another nitride or nothing, it wrongly grew the conductor in 11 (4 with that crowding), and nothing in 14. With O₂ or O₃ as the only co-reactant, all 12 processes of Co, Cu, Ni and W really gave oxides, but it gave the metal in 7. It was off by a mean 122 K (23% of the absolute temperature; +89 K with its sign) in 11 lowest reported temperatures of growth, most of all on the nitrides, against 79 K for guessing their median. In 11 temperatures of decomposition, many only bounds and none on Cu or Ni, it was off by 264 K (51%; +264 K), or 135 K (26%; +84 K) with graphite, against 66 K. Those figures count as 650 °C the 2 that didn't grow below that, and the 7 that didn't decompose (1 with graphite).", "Against the tabulated enthalpies of 26 whole reactions of 12 precursors (halides, carbonyls and RuO₄), for each molecule of precursor, the mean absolute error was 1.57 eV (47% of the mean size) in rev-vdW-DF2, 1.59 (47%) in r²SCAN+rVV10, 1.94 (57%) in optB88-vdW and 1.76 (52%) in RPBE. Every one was too far uphill in every method, so the methods' spread doesn't show this error. VASP repeated three of them in all but RPBE, and was a further 0.05 to 0.36 eV uphill (2% to 13% of the error). In rev-vdW-DF2, 93 differences between them of over 0.3 eV (5.1 on average) were 15% off, and 95% had the right sign. So rev-vdW-DF2 missed our pass mark (0.5 eV and 15%). For 3 that burn two precursors' ligands, the mean absolute error was 5.53 eV (8.9% of the mean size) in rev-vdW-DF2, 4.46 (7.1%) in r²SCAN+rVV10, 5.67 (9.1%) in optB88-vdW and 4.88 (7.8%) in RPBE. So rev-vdW-DF2 missed our pass mark (the same).", "Against 15 barriers of small molecules on Ru, Rh, Ir and NiAl, derived from measurements (three are those of functionals that match molecular beams, one of them RPBE), the mean absolute error was 0.41 eV (46% of the mean size) in rev-vdW-DF2, 0.50 (55%) in r²SCAN+rVV10, 0.35 (39%) in optB88-vdW and 0.16 (18%) in RPBE. On average rev-vdW-DF2 put the 7 from the gas 0.56 eV (77%) too low, the 5 splittings on the surface 0.29 eV (31%) too low and the 3 recombinations 0.28 eV (22%) too high. In rev-vdW-DF2, 29 differences between them of over 0.2 eV (0.87 on average) were 58% off, and 86% had the right sign. So rev-vdW-DF2 missed our pass mark (0.2 eV and 25%, with differences under 50% off and 85% right in sign). RPBE met it. Trends between faces are barely tested. No measured case had a halogen, a precursor or a large ligand, or was on Mo or a silicide.", "Against 9 binding energies of H, O and small molecules on Ru, Rh and Ir, derived from measurements, the mean absolute error was 0.33 eV (29% of the mean size) in rev-vdW-DF2, 0.49 (43%) in r²SCAN+rVV10, 0.33 (29%) in optB88-vdW and 0.29 (25%) in RPBE. In rev-vdW-DF2, all of them were too strong. RPBE's error is mostly that of NH₃ and two alkanes, which it binds too weakly or not at all. In rev-vdW-DF2, 7 differences between them of over 0.2 eV (0.61 on average) were 25% off, and 100% had the right sign. So rev-vdW-DF2 missed our pass mark (0.2 eV and 25%, with differences under 50% off and 85% right in sign). Trends between faces are barely tested. No measured case had a halogen, a precursor or a large ligand, or was on Mo or a compound."], "this_network": {"fragments": 39, "steps": {"with a saddle": 51, "with no saddle on their lowest proposed path": 4, "with an estimated top": 3, "dropped, since a fragment of theirs falls apart by itself": 2}, "layers": 11}, "how_steps_are_given": "All are for the bare face, and count from reactants that lie apart, so crowding changes them. A rate is the constant times each reactant's coverage, and a landing's is for one site at its dose's pressure. The lists of fastest steps rank only scissions, chosen transfers and desorption, and not additions or most other reverse steps, which may be faster.", "cycle": {"simulation": "rev-vdW-DF2's at 375 °C", "outcome": "growth, off the film's composition, with solid C favoured; a dose converts or removes nearly all of the main solid within reach, so the amounts may depend on that assumed depth; the co-reactant by itself, from the clean face, goes on depositing its own metal", "its last cycle's balance for each Ru atom, to two figures, without traces but with side reactions, which an endless supply of gas can make huge": "0.17 [RuF5]2(g) + 38 RuF5(g) + 43 Al(CH3)3(g) → 0.098 Ru4Al13(s) + 0.59 RuAl2(s) + 0.02 RuAl6(s) + 38 RuF4(g) + 1.5 Al(CH3)F2(g) + 0.21 AlF3(g) + 39 AlF(g) + 0.42 C2H4(g) + 64 C2H2(g) + 130 H2(g) + 0.18 CH3(g) + 0.11 CH4(g) + 0.2 HF(g)", "doubt": "For its gases to leave at 375 °C, the model's crowding has to weaken their binding: RuF4's by at least 2.6 eV. On a real face they may stay, or react in another way.", "route": "One closed route along that cycle's net flows, for one unit of RuAl2. Others run beside it, so its net reaction needn't be the balance.", "net": {"reaction": "RuF5(g) + 7 Al(CH3)3(g) → RuAl2(s) + 5 AlF(g) + 21/2 C2H2(g) + 21 H2(g)", "electronic energy, and free energy at 200, 300 and 400 °C with each gas at 1 bar, in eV": {"rev-vdW-DF2": [27.04, 6.95, 3.63, 0.28], "r²SCAN+rVV10": [32.25, 12.15, 8.83, 5.48], "optB88-vdW": [26.87, 6.77, 3.45, 0.1], "RPBE": [26.96, 6.87, 3.55, 0.2]}, "by_other_methods": {"about": "Enthalpy at 298 K, partly from measurement. The gases and the solid's free atoms are in each method, in Gaussians, with rev-vdW-DF2's vibrations. It has no spin–orbit coupling, whose lowering of a heavy atom would put deposition further downhill. No rate or simulation uses it. Against the tabulated enthalpies of 12 reductions of gaseous halides and oxides by H₂, the mean absolute error was 0.46 eV (20% of the mean size) in ωB97M-V, 0.55 (23%) in ωB97M(2) and 0.35 (15%) in CCSD(T). So ωB97M-V missed our pass mark (0.5 eV and 15%). On the 26 reactions by which the slabs' methods were checked, the mean absolute error was 0.72 eV (21% of the mean size) in ωB97M-V, 0.85 (25%) in ωB97M(2) and 0.32 (9.4%) in CCSD(T). On the 3 that burn ligands, the mean absolute error was 1.68 eV (2.7% of the mean size) in ωB97M-V, 1.68 (2.7%) in ωB97M(2) and 0.32 (2.1%) in CCSD(T) (on the 1 that gave a value). No scored case had Rh or Ir.", "enthalpy_at_25_°C_eV": {"CCSD(T)": 21.55, "ωB97M-V": 23.52, "ωB97M(2)": 23.17}}}, "doses": [{"dose": "RuF5", "sum": "5/2 RuAl2(s) + RuF5(g) → 7/2 Ru(s) + 5 AlF(g)", "steps": [{"step": "RuF5(g) → RuF5*", "rev-vdW-DF2": [-5.42, 0.0, 1.9, 3.3, 3.7], "r²SCAN+rVV10": [-5.55, 0.0, 0.1, 2.0, 3.2], "optB88-vdW": [-5.67, 0.0, 1.5, 3.7], "RPBE": [-3.82, 0.0, 3.8, 3.7, 3.7]}, {"step": "1/2 RuAl2(s) → 1/2 Ru(s) + Al*", "times": "5", "reaction_energy_eV": {"rev-vdW-DF2": 0.15, "r²SCAN+rVV10": 0.28, "optB88-vdW": 0.12, "RPBE": 0.4}}, {"step": "RuF5* + Al* → RuF4* + AlF*", "rev-vdW-DF2": [-2.07, 0.0, 13.0, 13.1, 13.1], "r²SCAN+rVV10": [-2.1, 0.05, 12.6, 12.6, 12.7], "optB88-vdW": [-2.1, 0.0, 13.0, 13.1, 13.1], "RPBE": [-2.24, 0.0, 13.0, 13.1, 13.1], "bonds_at_the_saddle": "Ru–F 2.32 Å, F–Al 2.28 Å", "log10_prefactor": 13.1}, {"step": "RuF4* → RuF3* + F*", "rev-vdW-DF2": [-0.66, 0.47, 7.8, 8.7, 9.3], "r²SCAN+rVV10": [-0.59, 0.41, 8.4, 9.2, 9.7], "optB88-vdW": [-0.52, 0.52, 7.2, 8.2, 8.9], "RPBE": [-0.73, 0.46, 7.8, 8.7, 9.3], "bonds_at_the_saddle": "Ru–F 2.43 Å", "log10_prefactor": 12.8}, {"step": "RuF3* → RuF2* + F*", "note": "In DFT further bonds parted beyond its top.", "rev-vdW-DF2": [-0.23, 0.59, 7.8, 8.9, 9.6], "r²SCAN+rVV10": [-0.15, 0.65, 7.2, 8.4, 9.2], "optB88-vdW": [-0.28, 0.58, 7.9, 9.0, 9.7], "RPBE": [-0.05, 0.5, 8.8, 9.7, 10.4], "bonds_at_the_saddle": "Ru–F 2.80 Å", "log10_prefactor": 14.1}, {"step": "RuF2* → RuF* + F*", "rev-vdW-DF2": [-0.14, 0.64, 7.0, 8.2, 9.0], "r²SCAN+rVV10": [-0.02, 0.67, 6.7, 7.9, 8.8], "optB88-vdW": [-0.09, 0.62, 7.1, 8.3, 9.1], "RPBE": [-0.23, 0.59, 7.5, 8.6, 9.4], "bonds_at_the_saddle": "Ru–F 2.77 Å", "log10_prefactor": 13.8}, {"step": "RuF* → Ru* + F*", "rev-vdW-DF2": [0.22, 0.42, 8.0, 8.8, 9.3], "r²SCAN+rVV10": [0.26, 0.42, 8.0, 8.8, 9.3], "optB88-vdW": [0.17, 0.34, 8.8, 9.4, 9.9], "RPBE": [0.47, 0.55, 6.6, 7.6, 8.3], "bonds_at_the_saddle": "Ru–F 2.63 Å", "log10_prefactor": 12.4}, {"step": "Al* + F* → AlF*", "times": "4", "rev-vdW-DF2": [-1.05, 0.04, 12.2, 12.3, 12.4], "r²SCAN+rVV10": [-1.16, 0.03, 12.4, 12.4, 12.5], "optB88-vdW": [-1.03, 0.03, 12.3, 12.4, 12.4], "RPBE": [-1.35, 0.0, 12.8, 12.8, 12.8], "bonds_at_the_saddle": "Al–F 2.66 Å", "log10_prefactor": 12.7}, {"step": "AlF* → AlF(g)", "times": "5", "rev-vdW-DF2": [2.86, 2.86, -13.9, -8.8, -5.2], "r²SCAN+rVV10": [3.38, 3.38, -19.5, -13.4, -9.1], "optB88-vdW": [2.79, 2.79, -8.2, -4.7], "RPBE": [2.54, 2.54, -10.6, -6.0, -2.9], "log10_prefactor": 16.3}, {"step": "Ru* → Ru(s)", "reaction_energy_eV": {"rev-vdW-DF2": -1.53, "r²SCAN+rVV10": -1.58, "optB88-vdW": -1.46, "RPBE": -1.42}}]}, {"dose": "Al(CH3)3", "sum": "7/2 Ru(s) + 7 Al(CH3)3(g) → 7/2 RuAl2(s) + 21/2 C2H2(g) + 21 H2(g)", "steps": [{"step": "Al(CH3)3(g) → Al(CH3)3*", "times": "7", "rev-vdW-DF2": [-1.85, 0.0, 5.0, 4.9, 4.9], "r²SCAN+rVV10": [-2.16, 0.0, 5.0, 4.9, 4.9], "optB88-vdW": [-1.77, 0.0, 5.0, 4.9, 4.9], "RPBE": [-0.73, 0.0, 5.0, 4.9, 4.8]}, {"step": "Al(CH3)3* → Al(CH3)2* + CH3*", "times": "7", "note": "In DFT further bonds parted beyond its top.", "rev-vdW-DF2": [-0.37, 0.09, 11.5, 11.6, 11.7], "r²SCAN+rVV10": [-0.41, 0.11, 11.2, 11.4, 11.5], "optB88-vdW": [-0.26, 0.11, 11.2, 11.4, 11.5], "RPBE": [-0.27, 0.11, 11.2, 11.4, 11.5], "bonds_at_the_saddle": "Al–C 2.38 Å", "log10_prefactor": 12.4}, {"step": "Al(CH3)2* → Al(CH3)* + CH3*", "times": "7", "note": "Its lowest proposed path had no saddle. Any further barrier is the height of a pose on that path over the lowest one.", "rev-vdW-DF2": [-0.22, 0.0, 12.2, 12.2, 12.2], "r²SCAN+rVV10": [-0.26, 0.0, 12.2, 12.2, 12.2], "optB88-vdW": [-0.15, 0.0, 12.2, 12.2, 12.2], "RPBE": [-0.13, 0.0, 12.2, 12.2, 12.2], "log10_prefactor": 12.2}, {"step": "Al(CH3)* → Al* + CH3*", "times": "7", "rev-vdW-DF2": [0.32, 0.88, 2.7, 4.2, 5.3], "r²SCAN+rVV10": [0.33, 0.97, 1.7, 3.4, 4.7], "optB88-vdW": [0.43, 0.94, 2.0, 3.7, 4.9], "RPBE": [0.76, 1.21, -0.9, 1.3, 2.9], "bonds_at_the_saddle": "Al–C 2.45 Å", "log10_prefactor": 12.0}, {"step": "CH3* → CH2* + H*", "times": "21", "rev-vdW-DF2": [-0.27, 0.3, 10.8, 11.2, 11.5], "r²SCAN+rVV10": [-0.37, 0.31, 10.6, 11.1, 11.4], "optB88-vdW": [-0.24, 0.33, 10.4, 10.9, 11.2], "RPBE": [-0.24, 0.32, 10.6, 11.1, 11.4], "bonds_at_the_saddle": "C–H 1.59 Å", "log10_prefactor": 13.8}, {"step": "CH2* → CH* + H*", "times": "21", "rev-vdW-DF2": [-0.67, 0.2, 11.9, 12.1, 12.3], "r²SCAN+rVV10": [-0.82, 0.18, 12.1, 12.3, 12.4], "optB88-vdW": [-0.6, 0.26, 11.2, 11.5, 11.8], "RPBE": [-0.61, 0.24, 11.5, 11.7, 12.0], "bonds_at_the_saddle": "C–H 1.40 Å", "log10_prefactor": 13.9}, {"step": "1/2 Ru(s) + Al* → 1/2 RuAl2(s)", "times": "7", "reaction_energy_eV": {"rev-vdW-DF2": -0.15, "r²SCAN+rVV10": -0.28, "optB88-vdW": -0.12, "RPBE": -0.4}}, {"step": "2 CH* → C2H2*", "times": "21/2", "rev-vdW-DF2": [0.08, 1.38, -2.6, 0.0, 1.8], "r²SCAN+rVV10": [0.22, 1.51, -4.0, -1.2, 0.8], "optB88-vdW": [0.03, 1.34, -2.1, 0.4, 2.2], "RPBE": [0.1, 1.41, -2.9, -0.3, 1.6], "bonds_at_the_saddle": "C–C 2.08 Å", "log10_prefactor": 12.1}, {"step": "C2H2* → C2H2(g)", "times": "21/2", "rev-vdW-DF2": [3.19, 3.19, -16.3, -10.5, -6.4], "r²SCAN+rVV10": [3.51, 3.51, -19.8, -13.3, -8.8], "optB88-vdW": [3.03, 3.03, -14.6, -9.1, -5.2], "RPBE": [2.44, 2.44, -8.3, -3.9, -0.8], "log10_prefactor": 17.6}, {"step": "2 H* → H2*, with no saddle by assumption", "times": "21", "note": "Many starts of H2* fell apart as they relaxed on the learned potential PET-MAD, so the simulation lets it split and rejoin with no saddle, beside any path that has one. DFT didn't test that.", "reaction_energy_eV": {"rev-vdW-DF2": 0.52, "r²SCAN+rVV10": 0.66, "optB88-vdW": 0.5, "RPBE": 0.49}}, {"step": "H2* → H2(g)", "times": "21", "rev-vdW-DF2": [0.78, 0.78, 6.4, 7.8, 8.7], "r²SCAN+rVV10": [0.94, 0.94, 4.7, 6.4, 7.5], "optB88-vdW": [0.69, 0.69, 7.4, 8.6, 9.4], "RPBE": [0.56, 0.56, 8.7, 9.7, 10.4], "log10_prefactor": 14.7}]}]}, "competing_reactions": {"fastest_steps_of_each_reactant_and_ligand": {"RuF5*": [{"step": "RuF5* + Al* → RuF4* + AlF*", "values": "as above"}, {"step": "RuF5* → RuF4* + F*", "note": "In DFT further bonds parted beyond its top.", "rev-vdW-DF2": [-1.02, 0.1, 12.6, 12.7, 12.9], "r²SCAN+rVV10": [-0.94, 0.13, 12.2, 12.4, 12.6], "optB88-vdW": [-1.07, 0.08, 12.7, 12.9, 13.0], "RPBE": [-0.89, 0.04, 13.0, 13.1, 13.1], "bonds_at_the_saddle": "Ru–F 2.27 Å", "log10_prefactor": 13.6}, {"step": "RuF5* + Al(CH3)2* → Al(CH3)2F* + RuF4*", "rev-vdW-DF2": [-1.58, 0.2, 9.8, 10.2, 10.5], "r²SCAN+rVV10": [-1.54, 0.11, 10.8, 11.0, 11.1], "optB88-vdW": [-1.66, 0.25, 9.3, 9.7, 10.1], "RPBE": [-1.47, 0.28, 9.0, 9.5, 9.9], "bonds_at_the_saddle": "Ru–F 2.18 Å, Al–F 3.40 Å", "log10_prefactor": 11.9}, {"step": "RuF5* → RuF5(g)", "rev-vdW-DF2": [5.42, 5.42, -39.0, -29.1, -22.2], "r²SCAN+rVV10": [5.55, 5.55, -40.4, -30.3, -23.2], "optB88-vdW": [5.67, 5.67, -41.7, -31.3, -24.0], "RPBE": [3.82, 3.82, -22.0, -15.0, -10.2], "log10_prefactor": 18.6}], "Al(CH3)3*": [{"step": "Al(CH3)3* → Al(CH3)2* + CH3*", "values": "as above"}, {"step": "RuF5* + Al(CH3)3* → Al(CH3)3F* + RuF4*", "note": "Its top isn't a converged saddle, but is held where a learned potential's was.", "rev-vdW-DF2": [-0.89, 0.81, 3.0, 4.5, 5.6], "r²SCAN+rVV10": [-0.8, 0.77, 3.5, 4.9, 5.9], "optB88-vdW": [-0.95, 0.89, 2.2, 3.8, 5.0], "RPBE": [-0.75, 1.02, 0.8, 2.7, 4.0], "log10_prefactor": 11.7}, {"step": "Al(CH3)3* → Al(CH3)3(g)", "rev-vdW-DF2": [1.85, 1.85, -0.7, 2.6, 4.9], "r²SCAN+rVV10": [2.16, 2.16, -4.0, -0.2, 2.5], "optB88-vdW": [1.77, 1.77, 0.2, 3.3, 5.5], "RPBE": [0.73, 0.73, 11.3, 12.5, 13.1], "log10_prefactor": 18.9}], "CH3*": [{"step": "CH3* → CH2* + H*", "values": "as above"}, {"step": "CH3* → CH3(g)", "rev-vdW-DF2": [2.2, 2.2, -6.2, -2.2, 0.5], "r²SCAN+rVV10": [2.17, 2.17, -5.8, -1.9, 0.8], "optB88-vdW": [2.08, 2.08, -4.8, -1.1, 1.5], "RPBE": [1.58, 1.58, 0.4, 3.2, 5.2], "log10_prefactor": 17.1}]}, "the_precursor_alone": {"gases_given_off_less_taken_up_per_nm2": {"RuF5(g)": -8.7, "RuF4(g)": 3.7, "AlF(g)": 2.6, "AlF3(g)": 0.56, "[RuF5]2(g)": -0.072}, "left_on_each_nm2": {"F*": 12, "AlF3*": 4.3}, "doubt": "On a real face they may stay, or react in another way.", "one_of_its_routes": "RuF5(g) → RuF4(g) + F*", "steps": [{"step": "RuF5(g) → RuF5*", "values": "as above"}, {"step": "RuF5* → RuF4* + F*, with no saddle by assumption", "note": "Many starts of RuF5* fell apart as they relaxed on the learned potential PET-MAD, so the simulation lets it split and rejoin with no saddle, beside any path that has one. DFT didn't test that.", "reaction_energy_eV": {"rev-vdW-DF2": -1.02, "r²SCAN+rVV10": -0.94, "optB88-vdW": -1.07, "RPBE": -0.89}}, {"step": "RuF4* → RuF4(g)", "rev-vdW-DF2": [5.24, 5.24, -36.2, -26.7, -20.0], "r²SCAN+rVV10": [5.11, 5.11, -34.9, -25.5, -19.0], "optB88-vdW": [5.46, 5.46, -38.6, -28.6, -21.7], "RPBE": [3.62, 3.62, -19.0, -12.4, -7.9], "log10_prefactor": 19.4}]}, "by_thermodynamics": {"RuF5": {"reaction": "10/3 RuAl(s) + [RuF5]2(g) → 10/3 AlF3(s) + 16/3 Ru(s)", "electronic energy, and free energy at 200, 300 and 400 °C with each gas at 1 bar, in eV": {"rev-vdW-DF2": [-24.64, -23.06, -22.75, -22.44], "r²SCAN+rVV10": [-25.3, -23.71, -23.4, -23.09], "optB88-vdW": [-25.5, -23.91, -23.61, -23.3], "RPBE": [-20.86, -19.27, -18.97, -18.65]}}, "Al(CH3)3": {"reaction": "2 RuAl(s) + Al(CH3)3(g) → Ru2Al3(s) + 3/4 C(s) + 9/4 CH4(g)", "electronic energy, and free energy at 200, 300 and 400 °C with each gas at 1 bar, in eV": {"rev-vdW-DF2": [-2.11, -2.4, -2.47, -2.52], "r²SCAN+rVV10": [-2.29, -2.58, -2.64, -2.7], "optB88-vdW": [-1.95, -2.24, -2.3, -2.36], "RPBE": [-1.98, -2.27, -2.34, -2.4]}}}}, "simulated_growth": {"about": "Simulated every 25 °C. Growth is the metal's atoms a nm² in the last cycle, and counts from 0.15. That deposit may then still be changing, by tenfold or more. What one reactant deposits otherwise is named at about that share, and etching is a net loss of the metal. Such rates assume an endless supply of gas. Self-limited growth needn't be saturated, since the cycle may clear the residues that stop a reactant by itself. A window is where growth is self-limited, the metal's share of the deposit is within 9 at.% of the film's, the precursor doesn't go on depositing with its residues, and no foreign solid is named. One is named only if it's favoured at the end of every dose (in unlimited growth, of the precursor's), among the elements and the incomplete set of compounds, nearly all binary, that were calculated. The face also has to hold over one atom a nm² of each of its foreign elements, even if only in whole ligands, so a solid may be favoured within a window too. Of several, the one that gains most for each of its atoms is named, though another may be more stable. Where the cycles swing, and no solid passes that test in all of them, one that passes it in over half of them is named. Wherever growth passed those tests as self-limited, up to five cycles were also run with the precursor's dose 100 times as long, and likewise with that of any co-reactant with Al or Zn. The precursor's part of a deposit is its metal, and that co-reactant's is all the rest. Unless that part was then under 4.5 atoms a nm², or under 7.5 times the usual growth, whole runs followed with the dose 10 and 100 times as long, and one that swings gives its mean. A rise from one length to the next is steep if each usual dose's length adds over 0.15 atoms a nm², and over a quarter of the usual growth. Growth doesn't count as self-limited where that part passes 45 atoms a nm² (80 for the precursor on a metal, with a co-reactant of Si or B, or with one of Al or Zn where the precursor alone deposits under 0.15) with or after a steep rise, even if it then levels off. Where the hundredfold dose gave under 45, but over 13.5 and over 22.5 times the usual growth, a dose 1,000 times as long was run too, which counts only if its own rise is steep. All those runs start from the clean face, which a longer dose can poison sooner, so a rise can be missed. All four functionals put every checked deposition from a halide, a carbonyl or RuO4 too far uphill, by about half of its enthalpy's mean size, so a lack of growth, or etching, may be false even where they agree.", "doubt": "That rate is an upper bound, and the pressure can be several powers of ten off, so any etching, onset or end of growth there is unsure. Such swings need the model's uniform layer, and may not be real.", "rev-vdW-DF2": {"outcomes": {"50 °C": "no growth of RuAl, with solid C favoured", "75 to 250 °C": "no growth of RuAl, with solid AlF3 favoured", "275 to 300 °C": "no growth of RuAl, with solid AlF3 favoured; the co-reactant by itself, from the clean face, goes on depositing its own metal", "325 to 350 °C": "no growth of RuAl, with solid C favoured; the co-reactant by itself, from the clean face, goes on depositing its own metal", "375 to 400 °C": "growth, off the film's composition, with solid C favoured; a dose converts or removes nearly all of the main solid within reach, so the amounts may depend on that assumed depth; the co-reactant by itself, from the clean face, goes on depositing its own metal", "425 to 650 °C": "the cycles deposit an excess of the co-reactant's metal, off the film's composition, with solid C favoured; a dose converts or removes nearly all of the main solid within reach, so the amounts may depend on that assumed depth; the co-reactant by itself, from the clean face, goes on depositing its own metal"}, "°C": [100, 150, 250, 350], "Ru in a cycle": [0, 0, 0, 0, 0, 0.062, 3.0], "Al in a cycle": [0, 0, 0, -0.03, 0, 0, 18], "Ru from the precursor alone": [0, 0, 0, 0, 0, 0, 0], "atoms from Al(CH3)3 alone, in one dose after a long exposure of the clean face": [0.011, 0, 0.028, 0.054, 0.56, 4.3, 24], "where_the_film_loses_almost_only_Al,_which_can't_last": "250 °C", "where_the_layer_swings_from_cycle_to_cycle_so_that_the_last_ones'_mean_is_given": "350 °C", "at_350_°C_where_the_cycles_give_no_growth": {"left_on_each_nm2": {"C2*": 6.9, "AlF3*": 4.7, "F*": 0.89, "AlF*": 0.1}}}, "r²SCAN+rVV10": {"outcomes": {"50 to 75 °C": "no growth of RuAl, with solid C favoured", "100 to 300 °C": "no growth of RuAl, with solid AlF3 favoured", "325 to 425 °C": "no growth of RuAl, with solid AlF3 favoured; the co-reactant by itself, from the clean face, goes on depositing its own metal", "450 to 475 °C": "no growth of RuAl, with solid C favoured; the co-reactant by itself, from the clean face, goes on depositing its own metal", "500 °C": "growth, off the film's composition, with solid C favoured; the co-reactant by itself, from the clean face, goes on depositing its own metal", "525 to 650 °C": "the cycles deposit an excess of the co-reactant's metal, off the film's composition, with solid C favoured; a dose converts or removes nearly all of the main solid within reach, so the amounts may depend on that assumed depth; the co-reactant by itself, from the clean face, goes on depositing its own metal"}, "°C": [100, 150, 250, 350], "Ru in a cycle": [0, 0, 0, 0, 0, 0, 0], "Al in a cycle": [0, 0, 0, 0, 0, 0, -0.028], "Ru from the precursor alone": [0, 0, 0, 0, 0, 0, 0], "atoms from Al(CH3)3 alone, in one dose after a long exposure of the clean face": [0, 0.017, 0, 0.021, 0.14, 1.2, 7.7], "still_changing_in_the_last_cycle": "450 °C", "where_the_film_loses_almost_only_Al,_which_can't_last": "400 °C", "where_the_layer_swings_from_cycle_to_cycle_so_that_the_last_ones'_mean_is_given": "500 and 600 °C", "at_400_°C_where_the_cycles_give_no_growth": {"left_on_each_nm2": {"F*": 12, "AlF3*": 4.9}}}, "optB88-vdW": {"outcomes": {"50 °C": "no growth of RuAl, with solid C favoured", "75 to 300 °C": "no growth of RuAl, with solid AlF3 favoured", "325 to 350 °C": "no growth of RuAl, with solid AlF3 favoured; the co-reactant by itself, from the clean face, goes on depositing its own metal", "375 °C": "no growth of RuAl, with solid C favoured; the co-reactant by itself, from the clean face, goes on depositing its own metal", "400 to 450 °C": "growth, off the film's composition, with solid C favoured; a dose converts or removes nearly all of the main solid within reach, so the amounts may depend on that assumed depth; the co-reactant by itself, from the clean face, goes on depositing its own metal", "475 to 650 °C": "the cycles deposit an excess of the co-reactant's metal, off the film's composition, with solid C favoured; a dose converts or removes nearly all of the main solid within reach, so the amounts may depend on that assumed depth; the co-reactant by itself, from the clean face, goes on depositing its own metal"}, "°C": [100, 150, 250, 350], "Ru in a cycle": [0, 0, 0, 0, 0, 0, 0.34], "Al in a cycle": [0, 0, 0, -0.048, 0, 0, 2.8], "Ru from the precursor alone": [0, 0, 0, 0, 0, 0, 0], "atoms from Al(CH3)3 alone, in one dose after a long exposure of the clean face": [0.0085, 0, 0.0074, 0.017, 0.11, 0.88, 5.4], "where_the_film_loses_almost_only_Al,_which_can't_last": "250 °C", "where_the_layer_swings_from_cycle_to_cycle_so_that_the_last_ones'_mean_is_given": "400 to 425 and 500 °C", "at_375_°C_where_the_cycles_give_no_growth": {"left_on_each_nm2": {"F*": 9.2, "AlF3*": 4.8, "C2*": 1.4}, "most_limiting_step": "Al(CH3)F* + F* → Al(CH3)F2*, in the dose and purge of Al(CH3)3. Its barrier on the bare face is 0.00 eV. Made ten times faster both ways, it raises the growth a few cycles later from 0.036 to 0.21, the most of 25 tried that pile up no residue."}}, "RPBE": {"outcomes": {"50 to 125 °C": "no growth of RuAl, with solid AlF3 favoured", "150 °C": "no growth of RuAl, with solid C favoured", "175 °C": "self-limited growth, off the film's composition, with solid C favoured", "200 to 250 °C": "self-limited growth, off the film's composition", "275 °C": "self-limited growth, off the film's composition, with solid C favoured; a dose converts or removes nearly all of the main solid within reach, so the amounts may depend on that assumed depth", "300 to 325 °C": "self-limited growth, with solid C favoured; a dose converts or removes nearly all of the main solid within reach, so the amounts may depend on that assumed depth", "350 to 450 °C": "self-limited growth, off the film's composition, with solid C favoured; a dose converts or removes nearly all of the main solid within reach, so the amounts may depend on that assumed depth", "475 °C": "growth, off the film's composition, with solid C favoured; a dose converts or removes nearly all of the main solid within reach, so the amounts may depend on that assumed depth; the deposit rises steeply with a longer dose of Al(CH3)3, to several layers", "500 °C": "growth, off the film's composition, with solid C favoured; a dose converts or removes nearly all of the main solid within reach, so the amounts may depend on that assumed depth; the co-reactant by itself, from the clean face, goes on depositing its own metal", "525 to 650 °C": "the cycles deposit an excess of the co-reactant's metal, off the film's composition, with solid C favoured; a dose converts or removes nearly all of the main solid within reach, so the amounts may depend on that assumed depth; the co-reactant by itself, from the clean face, goes on depositing its own metal"}, "°C": [100, 150, 250, 350], "Ru in a cycle": [0, 0.11, 2.8, 4.8, 8.4, 14, 18], "Al in a cycle": [0, -0.068, 0.042, 0.73, 8.5, 27, 37], "Ru from the precursor alone": [0, 0, 0, 0, 0, 0, 0], "atoms from Al(CH3)3 alone, in one dose after a long exposure of the clean face": [0, 0, 0, 0, 0.025, 0.08, 0.46], "where_the_film_loses_almost_only_Al,_which_can't_last": "125 °C", "where_the_layer_swings_from_cycle_to_cycle_so_that_the_last_ones'_mean_is_given": "150 °C", "at_150_°C_where_the_cycles_give_no_growth": {"left_on_each_nm2": {"F*": 7.0, "AlF3*": 4.1, "C2*": 1.5, "AlF*": 1.1}}}, "rev-vdW-DF2, if every adsorbate crowds every other": {"50 to 300 °C": "no growth of RuAl, with solid AlF3 favoured", "325 °C": "no growth of RuAl, with solid C favoured", "350 °C": "no growth of RuAl, with solid AlF3 favoured", "375 °C": "no growth of RuAl, with solid C favoured", "400 °C": "self-limited growth, with solid C favoured", "425 °C": "self-limited growth, with solid C favoured; a dose converts or removes nearly all of the main solid within reach, so the amounts may depend on that assumed depth", "450 to 500 °C": "no growth of RuAl, with solid AlF3 favoured", "525 to 650 °C": "no growth of RuAl"}, "rev-vdW-DF2, if a metal atom can join or leave the film with one halogen, as at a kink": {"50 °C": "no growth of RuAl, with solid C favoured", "75 to 250 °C": "no growth of RuAl, with solid AlF3 favoured", "275 to 300 °C": "no growth of RuAl, with solid AlF3 favoured; the co-reactant by itself, from the clean face, goes on depositing its own metal", "325 to 350 °C": "no growth of RuAl, with solid C favoured; the co-reactant by itself, from the clean face, goes on depositing its own metal", "375 to 400 °C": "growth, off the film's composition, with solid C favoured; a dose converts or removes nearly all of the main solid within reach, so the amounts may depend on that assumed depth; the co-reactant by itself, from the clean face, goes on depositing its own metal", "425 to 650 °C": "the cycles deposit an excess of the co-reactant's metal, off the film's composition, with solid C favoured; a dose converts or removes nearly all of the main solid within reach, so the amounts may depend on that assumed depth; the co-reactant by itself, from the clean face, goes on depositing its own metal"}}, "one_simulated_cycle": {"about": "Cycle 100 of rev-vdW-DF2's simulation at 375 °C, on each nm². Only the largest amounts are given.", "doses": [{"dose": "RuF5", "gases_given_off_less_taken_up": {"RuF5(g)": -30, "RuF4(g)": 30, "AlF(g)": 29, "C2H2(g)": 0.7, "HF(g)": 0.16, "CH3(g)": 0.14, "[RuF5]2(g)": -0.13}, "left_after_its_purge": {"C2*": 6.3, "AlF3*": 3.6, "AlF*": 1.3, "AlF2*": 0.54, "C*": 0.36}, "change_in_solids": {"Ru(s)": 5.0, "RuAl2(s)": -2.5, "Ru4Al13(s)": -0.41, "RuAl6(s)": -0.084}}, {"dose": "Al(CH3)3", "gases_given_off_less_taken_up": {"H2(g)": 100, "C2H2(g)": 49, "Al(CH3)3(g)": -34, "AlF(g)": 1.7, "Al(CH3)F2(g)": 1.2, "C2H4(g)": 0.33, "CH4(g)": 0.086}, "left_after_its_purge": {"Al*": 14, "AlF*": 9.0, "C2*": 6.9, "Al(CH3)*": 0.65}, "change_in_solids": {"Ru(s)": -5.0, "RuAl2(s)": 2.9, "Ru4Al13(s)": 0.49, "RuAl6(s)": 0.1}}]}, "simulated_window_up_to_400_°C": {"rev-vdW-DF2": "none", "r²SCAN+rVV10": "none", "optB88-vdW": "none", "RPBE": "none", "agreement": "No functional has one.", "rev-vdW-DF2, if every adsorbate crowds every other": "none", "rev-vdW-DF2, if a metal atom can join or leave the film with one halogen, as at a kink": "none", "self-limited growth, without the window's other conditions": {"rev-vdW-DF2": "none", "r²SCAN+rVV10": "none", "optB88-vdW": "none", "RPBE": "175 to 400 °C"}}}